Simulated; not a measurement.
{"formula": "Sr11In7", "space_group": "Fm-3m", "property": "dilute substitutional solute", "of": {"solute": "P"}, "method": {"name": "r²SCAN supercell, relaxed in a fixed cell and corrected for its strain", "program": "dft", "known_error": "In pure non-magnetic metals, plain r²SCAN missed 22 measured heats of solution by 0.13 eV on average and up to 0.5, 32 changes of volume by 0.6 Å³ and up to 3.8, with transition metals' the worst, and 18 bindings with a vacancy by 0.07 eV and up to 0.2, and all three heats at saturation were 0.3 to 0.7 eV too high; no compound was checked; no magnet was checked in this functional."}, "notes": ["An element's sites are numbered in the order in which the structure lists them."], "caution": "The crystal's structure or ground state is in some doubt; see the notes after the results.", "structure": {"cell": {"a": 17.815}, "sites": [["Sr", "4a", 0, 0, 0], ["Sr", "4b", 0.5, 0.5, 0.5], ["Sr", "32f", 0.3705, 0.3705, 0.3705], ["Sr", "48h", 0, 0.1677, 0.1677], ["In", "24e", 0.2813, 0, 0], ["In", "32f", 0.19, 0.19, 0.19]], "relaxed_in": "r²SCAN", "starting_structure": "a calculated one from the Materials Project"}, "values": {"heat_of_solution_from_its_element_eV": null, "heat_of_solution_at_saturation_eV": null, "change_of_volume_Å3_per_solute_atom": null}, "ground_state": {"method": "r²SCAN", "program": "dft", "energy_above_hull_meV_per_atom": 11, "magnetic_order": "antiferromagnetic"}, "notes_on_the_results": {"notes": ["One atom of P took the place of one of Sr or In in an antiferromagnetic supercell of 72 atoms that repeats every 12.6 Å, and the atoms were relaxed in the fixed cell. Each of eight unlike sites was calculated.", "With the P on Sr4, a check fails. Of the 55 atoms over 6.0 Å away, it moves 1 by more than the 0.5 Å that is allowed. The largest such move is Sr's 4.14 Å, so the supercell may be too small for it, or the crystal unstable. With the P on Sr4, a check fails. Of the 55 atoms over 6.0 Å away, it moves 2 by more than the 0.5 Å that is allowed. The largest such move is Sr's 0.85 Å, so the supercell may be too small for it, or the crystal unstable. With the P on Sr1, a check fails. One Sr lies 12.6 Å away, about as far as the supercell reaches, yet its bond to one Sr, which is 8.4 Å from the defect, goes from 4.22 to 4.47 Å. So the distortion may be that of the defect and its copies together, and a lone one's may differ. So the numbers below are only as calculated, and none counts as a value.", "Its heat of solution on Sr4 is −2.42 eV, counted from black P (space group Cmce; measured enthalpies usually start from red P or else from white P, which lies higher), so dissolving it gives off heat. That is for the growth of the host that favours the solute most, with a chemical potential, counted from the element at 0 K, of −0.16 eV for Sr, in equilibrium with solid Sr₃In₂ (structure by analogy) and solid Sr₂₈In₁₁ from the Materials Project. The heat would be −2.18 eV on In1, −2.11 eV on In1, −1.90 eV on Sr4, −1.90 eV on Sr1, −1.33 eV on In2, −0.44 eV on Sr3 and 0.07 eV on Sr2, in the growth that favours each. At saturation the heat on Sr4 is 0.51 eV, with chemical potentials, counted from the elements at 0 K, of −2.93 eV for P and −0.16 eV for Sr, in equilibrium with solid Sr₃In₂ (structure by analogy), solid Sr₂₈In₁₁ from the Materials Project and solid Sr₅P₃ (structure by analogy). That heat depends on how stable solid Sr₃In₂ and solid Sr₅P₃ really are, for which only a predicted structure was used. The higher the heat at saturation, the less dissolves.", "With the P on Sr4, relaxing moves the nearest atoms: 4 In by between 0.01 Å inwards and 0.16 Å outwards. The P ends 3.01 Å off the site, and as nearest neighbours has 1 In at 2.67 Å and 5 Sr at 2.82 to 3.00 Å. By the cell's stress and the host's bulk modulus, each atom of P would shrink the crystal by 10.2 Å³, or 26% of a mean atom's volume. The P itself has next to no moment. The cell has a net moment of 0.42 μB.", "On In1 the P would change the volume by −30.8 Å³, and has 9 Sr at 3.31 to 4.02 Å. On In1 it would change the volume by −31.9 Å³, and has 9 Sr at 3.32 to 3.96 Å.", "No site between the atoms was calculated. Each cell was relaxed again after the P had been pushed 0.3 Å off its place, so that no symmetry could hold it. That lowered the cell's energy by 0.03 eV for the lone P on In1, 0.02 eV for the lone P on In1, 0.22 eV for the lone P on Sr4 and 0.67 eV for the lone P on Sr1, and the results above are for those forms. A lower form may still have been missed. Zero-point motion and the entropy of vibrations are left out.", "The remaining notes are on the crystal's structure and ground state.", "DFT often gives a metal weak moments that the real one lacks, so this one's may not be real."]}, "run_times": {"this_property": ["Choice of a supercell: 2 s on 16 vCPUs (AMD EPYC).", "r²SCAN single point, 11 runs (72 atoms, 64 k-points, spin-polarised): 2.5 to 96 min each on 16 vCPUs, summing to 3.9 h.", "r²SCAN single point, 5 runs (72 atoms, 64 k-points, spin-polarised): 33 to 65 min each on 32 vCPUs (Intel Xeon), summing to 3.8 h.", "r²SCAN relaxation in a fixed cell, 28 runs (72 atoms, 8 k-points, spin-polarised): from 60 s (4 steps) to 36 min (35 steps) on 16 vCPUs, summing to 6.6 h.", "Together these used 289 vCPU-hours.", "Its runs, timed or not, include those on the perfect crystal, but not any shared ones behind its elements' energies and its competing phases."]}}